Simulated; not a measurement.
{"formula": "Ca2ZnMnO5", "space_group": "Cmc2_1", "property": "band gap", "method": {"name": "HSE06, without phonons or spin–orbit coupling", "program": "dft", "known_error": "In our tests on 44 magnetic insulators of 3d metals, HSE06 missed the measured gap, mostly an edge of absorption, by 0.7 eV on average, and was usually too wide."}, "notes": ["The least direct gap is taken within one spin.", "HSE06's band edges were sought on its k-mesh, at points where the ground state's bands lie at or near their edges, and where its own levels pointed to a narrower gap. So a place that symmetry doesn't fix is usually taken from those bands, and is only rough.", "Coordinates of k are in the reciprocal axes of the conventional cell.", "The remaining notes are on the crystal's structure and ground state.", "r²SCAN+U can choose the wrong magnetic order, or give one to a crystal that really has none."], "caution": "The crystal's structure or ground state is in some doubt; see the notes after the results.", "values": {"band_gap_eV": 2.33, "gap_type": "indirect", "valence_top_at": "zone-boundary point k = (0, 1, 0)", "conduction_bottom_at": "near k = (0.32, 1, 0)", "least_direct_gap_eV": 2.71, "least_direct_gap_at": "near k = (0.3, 1, 0)", "sizes_of_the_largest_moments_within_atomic_spheres_μB": {"Mn": 2.7}}, "structure": {"cell": {"a": 3.092, "b": 13.151, "c": 10.286}, "sites": [["Ca", "4a", 0, 0.0853, 0], ["Ca", "4a", 0, 0.1344, 0.3587], ["Zn", "4a", 0, 0.4496, 0.2125], ["Mn", "4a", 0, 0.2263, 0.6311], ["O", "4a", 0, 0.0797, 0.6037], ["O", "4a", 0, 0.2637, 0.0067], ["O", "4a", 0, 0.2905, 0.2472], ["O", "4a", 0, 0.366, 0.6622], ["O", "4a", 0, 0.4978, 0.8813]], "relaxed_in": "r²SCAN+U (U = 1.7 eV on Mn)", "starting_structure": "a calculated one from the Alexandria database"}, "ground_state": {"method": "r²SCAN+U", "program": "dft", "energy_above_hull_meV_per_atom": 85, "band_gap_eV": 1.07, "magnetic_order": "ferromagnetic", "kind_of_order_is_decided_in_this_method": false}, "notes_on_the_results": {"notes": ["Both edges belong to the majority spin.", "The remaining notes are on the crystal's structure and ground state.", "The magnetic order is undecided, since the lowest states are too close to rank with confidence.", "The gap depends on the order: in r²SCAN+U and on the same k-points, another state, with opposed spins and no net moment, has a gap that is 0.06 eV wider."]}, "run_times": {"this_property": ["HSE06 single point with band energies (18 atoms, 40 k-points, bands at 5 k-points, spin-polarised): 69 s on 16 vCPUs (AMD EPYC)."]}}